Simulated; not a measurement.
{"formula": "LaMgH5", "space_group": "Cmcm", "property": "relaxed structure and formation energy", "method": {"name": "r²SCAN", "program": "dft", "known_error": "On compounds other than oxides and halides in our tests, it missed measured formation enthalpies by 0.06 eV per atom and volumes by 1.6% on average. Its competing phases and elements may have used any of our builds. Put on one zero, their energies agreed within 0.13 meV per atom in nine of ten, but about one magnetic run in fifty ended in another state."}, "notes": ["A learned potential took the relaxation's first steps, and DFT finished it. No distortion of lower symmetry was looked for, except any that an order of spins or orbitals brings, so the crystal may be unstable against one.", "The hull is built from a list of measured and predicted phases of these elements, in the same method. Most of those were relaxed by a learned potential and then loosely by DFT, which in a few left the potential's cell as it was.", "The formation energy leaves out zero-point energy, which matters with so much hydrogen.", "A label such as H1 counts that element's sites, in the structure's order.", "The formation energy is relative to double hcp La, hcp Mg and H₂ molecules.", "Our list of phases has no other structure of this formula, so none was compared.", "The gap in r²SCAN is typically 20 to 30% too narrow, by our tests."], "structure": {"cell": {"a": 4.414, "b": 12.598, "c": 4.969}, "sites": [["La", "4c", 0, 0.146, 0.25], ["Mg", "4c", 0, 0.4239, 0.25], ["H", "4c", 0, 0.8541, 0.25], ["H", "8e", 0.2366, 0, 0], ["H", "8f", 0, 0.3165, 0.5164]], "relaxed_in": "r²SCAN", "before_relaxation": {"source": "a calculated one from the Alexandria database", "space_group": "Cmcm", "cell": {"a": 4.37, "b": 12.5, "c": 4.97}, "sites": [["La", "4c", 0, 0.1466, 0.25], ["Mg", "4c", 0, 0.4235, 0.25], ["H", "4c", 0, 0.8529, 0.25], ["H", "8e", 0.2311, 0, 0], ["H", "8f", 0, 0.3155, 0.5196]]}}, "values": {"formation_energy_eV_per_atom": -0.485, "energy_above_hull_meV_per_atom": 19, "cohesive_energy_eV_per_atom": 2.96, "band_gap_eV": 2.11, "gap_is_direct": false, "least_direct_gap_eV": 2.29, "density_g_per_cm3": 4.04, "volume_Å3_per_atom": 9.87, "magnetic_order": "none", "dimensions_of_bonding": 3, "is_polar": false, "nearest_neighbours_Å": {"Mg–H": 1.89, "La–H": 2.45}, "neighbours": {"La": "12 H at 2.45 to 2.54 Å", "Mg": "8 H (2 at 1.89, 4 at 1.95 and 2 at 2.38 Å)", "H1": "2 Mg at 2.38 Å and 2 La at 2.48 Å", "H2": "2 Mg at 1.95 Å (107° apart) and 2 La at 2.45 Å", "H3": "1 Mg at 1.89 Å and 3 La (1 at 2.52 and 2 at 2.54 Å)"}, "shortest_distances_of_other_pairs_Å": {"Mg–Mg": 3.14, "La–Mg": 3.44}, "lowest_mixture_of_other_formulas": [{"formula": "LaMg2H7", "space_group": "P4_12_12", "share_of_atoms": 0.714, "formation_energy_eV_per_atom": -0.433, "structure_is_from": "the Materials Project"}, {"formula": "LaH3", "space_group": "P6_3cm", "share_of_atoms": 0.286, "formation_energy_eV_per_atom": -0.683, "structure_is_by_analogy": true}], "energy_above_that_mixture_meV_per_atom": 19}, "notes_on_the_results": {"notes": ["Through its 12 H, La shares faces with 4 Mg, edges with 8 La and 3 Mg, and corners with 2 La. Through its 8 H, Mg shares faces with 4 La, edges with 3 La and 2 Mg, and corners with 2 Mg.", "The relaxed crystal is itself among the listed phases, one from Alexandria.", "No moments survive from a start with parallel spins.", "The band gap is indirect, from a point near k = (0.15, 1, 0) to a point near k = (0.26, 0, 0). The least direct gap lies at a point near k = (0.23, 0, 0). Here k is in the reciprocal axes of the conventional cell."]}, "run_times": {"relaxation_and_ground_state": ["The learned potential PET-MAD, first guess at the structure, which DFT may not use (14 atoms): 15 s on 4 vCPUs (AMD EPYC).", "r²SCAN single point, 2 runs (14 atoms): 8 s (72 k-points, spin-polarised) and 9 s (270 k-points) on 4 vCPUs (Intel Xeon 6975P-C).", "r²SCAN relaxation (14 atoms, 72 k-points, 6 steps): 8 s on 4 vCPUs (Intel Xeon 6975P-C).", "r²SCAN single point with band energies, 3 runs (14 atoms, 72 k-points): from 6 s (bands at 46 k-points) to 7 s (bands at 98 k-points) on 4 vCPUs (Intel Xeon 6975P-C), summing to 19 s.", "Together these used 3.9 vCPU-minutes."]}}